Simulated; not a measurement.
{"step": "C2H6* → 2 CH3*", "face": "C49-TiSi₂(021)", "about": "Part of a network of reactions for the thermal atomic layer deposition of TiSi2 on itself. The slab was cut from the crystal at rev-vdW-DF2's lattice (a = 3.537, b = 13.585, c = 3.572 Å), and is 8.6 Å thick, with its lowest 56% of atoms held and Si outermost. In rev-vdW-DF2 it had the lowest surface energy, by only 0.1%, of 34 endings of 9 low-index faces that aren't polar, each in its smallest cell, at chemical potentials midway between those of the film's equilibria with its two neighbouring solids. In rev-vdW-DF2's tests of this slab with Cl, CO and an adatom, a finer k-mesh than the energies' moved an energy of adsorption by up to 0.010 eV (0.7%), a wider cell (where the site was the same) by 0.01 eV (0.8%), and more held layers by 0.04 eV (3.3%), where the percentages are of those energies' mean size. By rev-vdW-DF2's static energies this ending would take up more Si even at the film's Si-poor limit, so a lone fragment here binds to a face that would probably be partly covered. The solid TiSi2 of a cycle's reactions is the usual form, against which this one's static energy is -0.015 eV an atom in rev-vdW-DF2. The film is taken to be this form of the crystal, though it may grow in another, or be amorphous.", "method": "Plane-wave PAW DFT in our DFT code. rev-vdW-DF2 made the structures and vibrations, from starts that learned potentials proposed, and r²SCAN+rVV10, optB88-vdW and RPBE are single points on those structures. optB88-vdW is close kin to rev-vdW-DF2, so their agreement shows little, and RPBE has no dispersion, so it binds large fragments too weakly. A star marks what is adsorbed. Each fragment is alone in its cell on a clean face, where a film that grows is crowded and rough. Energies are electronic, with no zero-point energy unless they say so. The slab is Ti30Si60, with its lowest 50 atoms held, in a cell of 1.36 nm² by 27.5 Å, with a dipole correction. Its k-mesh is 2×2 shifted for structures and 3×3 for energies, which are extrapolated from a Gaussian smearing of 0.2 eV. Each energy had a search for lower electronic states. rev-vdW-DF2's also tested for a magnet, and the other methods have spin only where it found one. Wavenumbers are with the slab held still, so by the reduced mass the stretch of a bond to one of its atoms is too low, by up to about half where that atom is much the lighter. Reactants and products are each at their lowest found, and apart, from runs that aren't among those timed here. Free molecules and solids were relaxed in rev-vdW-DF2 too, in cells and meshes of their own, and each method has one cutoff for them and the slab. Atoms count as bonded within 1.22 times the sum of their covalent radii plus 0.1 Å, and hollows of different stacking aren't told apart.", "search": "The learned potential PET-MAD began 18 scans and 40 guesses with the bonds half made, and refined the lowest, which it also tried at 24 other places. Another learned potential climbed from 32 copies of the lowest tops. DFT tried 2 of the lowest paths, and a lower one may exist. Moves between sites and conformers are taken to be faster than the step. One calculator jumped between all these structures, which is the likely cause of any warning on its trajectory's energy.", "known_errors": ["Against 15 barriers of small molecules on Ru, Rh, Ir and NiAl, derived from measurements (three are those of functionals that match molecular beams, one of them RPBE), the mean absolute error was 0.41 eV (46% of the mean size) in rev-vdW-DF2, 0.50 (55%) in r²SCAN+rVV10, 0.35 (39%) in optB88-vdW and 0.16 (18%) in RPBE. On average rev-vdW-DF2 put the 7 from the gas 0.56 eV (77%) too low, the 5 splittings on the surface 0.29 eV (31%) too low and the 3 recombinations 0.28 eV (22%) too high. In rev-vdW-DF2, 29 differences between them of over 0.2 eV (0.87 on average) were 58% off, and 86% had the right sign. So rev-vdW-DF2 missed our pass mark (0.2 eV and 25%, with differences under 50% off and 85% right in sign). RPBE met it. Trends between faces are barely tested. No measured case had a halogen, a precursor or a large ligand, or was on Mo or a silicide.", "A random 162 steps were searched again on PET-MAD alone, about three times as hard and from another seed. In rev-vdW-DF2 its top was over 0.1 eV lower (about 14% of a typical barrier) in 24, and that much higher in 11. Only 10 of the lower ones were converged saddles that lead to the products, and those were at most 0.5 eV lower.", "As a test of the program alone, VASP made r²SCAN+rVV10 single points on the same structures for 1099 steps of smaller fragments without spin. Its barriers differed from our DFT code's by a mean 0.004 eV (0.6% of their mean size), and by at most 0.03."], "outcome": "The top is a saddle that was converged on DFT's forces, with a negative curvature along its mode. DFT relaxations from its two sides gave the structures before and after it. Those could stop at 0.05 eV/Å, so either may be a shelf and no true minimum.", "top_above_the_reactants_eV": {"rev-vdW-DF2": 2.22, "r²SCAN+rVV10": 2.14, "optB88-vdW": 2.27, "RPBE": 2.48, "range": "0.34 eV, 15% of their mean size (0.13 eV without RPBE)"}, "top_above_the_free_molecule_eV": {"rev-vdW-DF2": 2.02, "r²SCAN+rVV10": 1.93, "optB88-vdW": 2.01, "RPBE": 2.58, "range": "0.65 eV, 30% of their mean size (0.09 eV without RPBE)", "signs": "agree"}, "reaction_energy_eV": {"rev-vdW-DF2": -1.0, "r²SCAN+rVV10": -1.27, "optB88-vdW": -0.92, "RPBE": -0.5, "range": "0.77 eV, 83% of their mean size (0.35 eV without RPBE)", "signs": "agree"}, "rates": {"about": "By transition-state theory, at kT/h over the highest in free energy of the top and the two sides, with no tunnelling, diffusion or count of equivalent paths. Where two fragments meet, a constant is per site, and is to be multiplied by both coverages. The adsorbate's atoms vibrate harmonically on a rigid slab, with imaginary modes and those under 50 cm⁻¹ raised to that, which understates the entropy of what is loosely bound.", "°C": [200, 300, 400], "forward": {"rev-vdW-DF2_zero_point_change_to_the_top_eV": -0.14, "rev-vdW-DF2_prefactor_over_the_top_at_300_°C_per_s": "5.4e+11", "log10_rate_constant_per_s": {"rev-vdW-DF2": [-10.5, -6.6, -3.8], "r²SCAN+rVV10": [-9.6, -5.8, -3.1], "optB88-vdW": [-11.0, -7.0, -4.1], "RPBE": [-13.2, -8.8, -5.7], "range": [3.6, 3.0, 2.6], "range_without_RPBE": [1.4, 1.2, 1.0]}}, "backward": {"rev-vdW-DF2_zero_point_change_to_the_top_eV": -0.05, "rev-vdW-DF2_prefactor_over_the_top_at_300_°C_per_s": "1.4e+14", "log10_rate_constant_per_s": {"rev-vdW-DF2": [-19.8, -13.8, -9.6], "r²SCAN+rVV10": [-21.7, -15.4, -10.9], "optB88-vdW": [-19.4, -13.5, -9.3], "RPBE": [-17.2, -11.6, -7.7], "range": [4.5, 3.8, 3.2], "range_without_RPBE": [2.3, 1.9, 1.6]}}, "from_the_gas": {"about": "Of an ideal gas that is trapped at every collision, and then either leaves or takes this step, on 15 sites a nm².", "collisions_per_site_and_s_at_10_Pa": [15000.0, 13000.0, 12000.0], "log10_chance_per_collision": {"rev-vdW-DF2": [-22.4, -18.7, -16.0], "r²SCAN+rVV10": [-21.5, -17.9, -15.3], "optB88-vdW": [-22.3, -18.6, -15.9], "RPBE": [-28.3, -23.5, -20.1], "range": [6.8, 5.6, 4.8], "range_without_RPBE": [0.9, 0.8, 0.7]}}}, "in_rev-vdW-DF2": {"apart": {"C2H6*": "no bond to the slab", "CH3*": "C to 1 Si; H to 1 Ti"}, "along_the_path": {"before": {"eV_against_the_top_on_the_structures_mesh": -2.2, "parting_C1–C5_Å": 1.52, "bonded": "no bond to the slab"}, "top": {"eV_against_the_top_on_the_structures_mesh": 0.0, "parting_C1–C5_Å": 2.19, "bonded": "C to 1 Si; H to 1 Ti"}, "after": {"eV_against_the_top_on_the_structures_mesh": -2.77, "parting_C1–C5_Å": 4.27, "bonded": "C to 1 Si (×2); H to 1 Ti"}}, "at_the_top": {"bonds_to_the_slab_Å": {"C5–Si(s)": [2.13], "H6–Ti(s)": [2.11]}, "own_bonds_Å": {"C1–H2": 1.09, "C1–H3": 1.09, "C1–H4": 1.09, "C5–H6": 1.12, "C5–H7": 1.09, "C5–H8": 1.09}, "bader_charge_e": -0.23, "bader_charges_e": {"C1": -0.06, "H2": 0.05, "H3": 0.04, "H4": 0.05, "C5": -0.46, "H6": -0.01, "H7": 0.08, "H8": 0.09}, "work_function_eV": {"clean": 4.95, "with_it": 4.41}, "d_band_centre_of_the_bonded_atoms_when_clean_eV": 1.01, "moment_of_the_cell_μB": 0.62, "largest_move_of_a_slab_atom_Å": 0.22, "wavenumbers_cm-1": "772i 55 78 81 184 189 214 225 619 623 868 915 948 1076 1240 1332 1378 1382 2725 3006 3013 3122 3163 3169", "structure_Å": "C1 0.00 0.00 3.26; H2 -0.38 1.02 3.25; H3 -0.52 -0.71 3.90; H4 1.08 -0.12 3.16; C5 -0.64 -0.69 1.28; H6 0.02 0.19 1.05; H7 -1.62 -0.43 1.67; H8 -0.13 -1.60 1.60; Si(s) -1.45 -1.61 -0.47; Ti(s) 0.27 0.38 -1.04"}}, "notes": ["No barrier was sought between the gas and its adsorbed state."], "run_times": ["a search for a fragment's poses with the learned potential PET-MAD (98 atoms): 251 s on 16 vCPUs (Intel Xeon).", "a search for a step's saddles with the learned potential PET-MAD (98 atoms): 3,506 s on 16 vCPUs (Intel Xeon).", "rev-vdW-DF2 search for a saddle and its ends in our DFT code, with the learned potential PET-MAD choosing the steps, 2 runs (98 atoms): 978 to 1,739 s each on 16 vCPUs (AMD EPYC, Intel Xeon).", "rev-vdW-DF2 relaxation of a slab in our DFT code (90 atoms): 52 s on 16 vCPUs (Intel Xeon).", "rev-vdW-DF2 single point on a slab in our DFT code, with a search for lower electronic states, 4 runs (90 to 98 atoms): 22 to 349 s each on 16 vCPUs (AMD EPYC).", "r²SCAN+rVV10 single point on a slab in our DFT code, with a search for lower electronic states, 3 runs (90 to 98 atoms): 124 to 277 s each on 16 vCPUs (AMD EPYC).", "optB88-vdW single point on a slab in our DFT code, with a search for lower electronic states, 3 runs (90 to 98 atoms): 68 to 278 s each on 16 vCPUs (AMD EPYC, Intel Xeon).", "RPBE single point on a slab in our DFT code, with a search for lower electronic states, 3 runs (90 to 98 atoms): 38 to 244 s each on 16 vCPUs (AMD EPYC).", "searches for saddles and their ends with a learned potential, and not DFT (98 atoms): 23 s on one shared H100.", "rev-vdW-DF2 force constants of an adsorbate by finite differences in our DFT code, 4 runs (98 atoms): 324 to 1,165 s each on 16 vCPUs (AMD EPYC, Intel Xeon)."]}